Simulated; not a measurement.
{"reaction": "GaMe2Br → GaMe2 + Br", "what": "Loss of Br from bromodimethylgallium as a radical, in the gas", "ligands": {"Me": "methyl"}, "about": "Each species is calculated as one uncharged molecule in vacuum, in its lowest form found, whatever its form in a real solid, liquid or vapour. Molecules are chosen to fill series, and some have never been made.", "series": ["Loss of Br from MMe2Br as a radical, in the gas", "Loss of X from GaMe2X as a radical, in the gas", "Loss of Br from GaBrZ2 as a radical, in the gas"], "method": {"program": "Our DFT code, in Gaussian basis sets, with all electrons and scalar relativity (X2C).", "structures": "Shapes, conformers and spins were searched with the learned potential OrbMol-v2. The lowest few of each spin were then relaxed in PBE0-D3(BJ), which also gave the harmonic vibrations. That used x2c-TZVPPall on C and H, and the energies' basis on other atoms.", "energies": "Single points on those structures, each with a search for lower electronic states, in x2c-TZVPPall (quadruple zeta from K on) with added diffuse functions, and with no counterpoise correction. Open shells are unrestricted, and so is a singlet where that lowers it. Each species has the spin that is lowest in ωB97M-V, which is the main method. ωB97M(2) is a double hybrid.", "CCSD(T)": "On restricted Hartree–Fock orbitals, in x2c-TZVPPall, plus MP2's change on going to x2c-QZVPPall with added diffuse functions. Hf to Hg instead have cc-pwCVTZ-PP and cc-pwCVQZ-PP, with core potentials. The valence is correlated, with any shells just under it, and the rest is frozen. It isn't extrapolated to a complete basis.", "ωB97M-V in PySCF": "A repeat in a second code, PySCF, on the same structures, in def2-TZVPPD, which has core potentials beyond Kr and otherwise no relativity.", "thermal_terms": "An ideal gas at 1 bar, of rigid rotors with PBE0-D3(BJ)'s unscaled harmonic vibrations. The entropy of modes under about 100 cm⁻¹ is damped by Grimme's formula. Only one conformer counts, so entropies and free energies of floppy molecules are rough. All the methods share these terms, and the spin–orbit shift.", "charges_and_bond_orders": "Intrinsic charges and spin populations come from our DFT code's own form of intrinsic atomic orbitals, and bond orders are Wiberg–Mayer indices in similar orbitals.", "spin_orbit_coupling": "Only degenerate radicals' first-order lowering is counted, from their PBE0 orbitals, or for a free atom from our DFT code's built-in PBE atom."}, "check_against_measurements": "This reaction counts as unchecked, as the check had too few cases like it. On 36 measured main-group bond enthalpies (nearly all to H, halogens or alkyls, and none of them to Ga or In), ωB97M-V is off by a mean of 10 kJ/mol (3.1%), and passes the marks that were set beforehand.", "check_of_the_search": "Of 139 random reactions that were searched again, with 2.5 times the effort and other random starts, 0 of 263 species and 2 of 32 saddles came out over 4 kJ/mol lower. The largest fall in a barrier was 41 kJ/mol (13%). The reaction enthalpies moved by a mean of 0.1 kJ/mol (0.04%). That leaves out 1 whose repeat hadn't ended.", "products_less_reactants": {"enthalpy_at_298_K_kJ_per_mol": {"ωB97M-V": 390.9, "PBE0-D3(BJ)": 396.3, "r²SCAN-D4": 398.1, "ωB97M(2)": 402.5, "CCSD(T)": 402.7, "ωB97M-V in PySCF": 398.8}, "agreement": "The 6 values agree on its sign. They span 12 kJ/mol, or 3% of ωB97M-V's.", "its_parts_kJ_per_mol": {"ωB97M-V electronic energy": 411.4, "spin–orbit shift": -15.4, "PBE0-D3(BJ) zero-point energy": -7.1, "heating to 298 K": 2.0}, "PBE0-D3(BJ)_entropy_at_298_K_J_per_mol_K": 131, "ωB97M-V_Gibbs_energy_at_1_bar_kJ_per_mol": {"298 K": 352, "500 K": 325, "700 K": 298}, "D3(BJ)_dispersion's_part_of_PBE0's_value_kJ_per_mol": 5.1}, "the_broken_bond_in_PBE0-D3(BJ)": {"ligand": "Br", "distances_Å": {"Ga–Br": 2.314}, "bond_order": 1.0, "relaxed_force_constant_N_per_m": 174, "ligand's_intrinsic_charge_e": -0.32, "ligand's_Bader_charge_e": -0.59, "electronic_energy_to_part_the_unrelaxed_fragments_kJ_per_mol": 423, "their_relaxation_afterwards_kJ_per_mol": {"the rest": -8, "the ligand": 0}}, "ceilings_on_the_rate": {"method": "A rough ceiling, as no path was searched: the equilibrium constant, times the rate at which the two products would rejoin if every collision of hard spheres 5 Å across did so, and at most kT/h. A barrier to rejoining, a change of spin or the need to line up makes the real rate lower, perhaps by powers of ten. It's the forward rate alone, in the high-pressure limit, so a small molecule at a reactor's pressure can be far slower, and a surface far faster. The rates aren't checked against measurements, and an error of 10 kJ/mol changes one 8-fold at 300 °C. The methods share their entropies, whose error can be tenfold too, and isn't in the spread.", "200 °C": {"log10_of_the_rate_per_s": {"ωB97M-V": -26.5, "PBE0-D3(BJ)": -27.1, "r²SCAN-D4": -27.3, "ωB97M(2)": -27.8, "CCSD(T)": -27.8}, "spread_across_methods_in_powers_of_ten": 1.3, "in_ωB97M-V": {"set_by": "the products' parting", "ΔH_kJ_per_mol": 391, "log10_of_the_prefactor_of_exp(−ΔH/RT)_per_s": 16.6}}, "300 °C": {"log10_of_the_rate_per_s": {"ωB97M-V": -19.0, "PBE0-D3(BJ)": -19.5, "r²SCAN-D4": -19.7, "ωB97M(2)": -20.1, "CCSD(T)": -20.1}, "spread_across_methods_in_powers_of_ten": 1.1, "in_ωB97M-V": {"set_by": "the products' parting", "ΔH_kJ_per_mol": 391, "log10_of_the_prefactor_of_exp(−ΔH/RT)_per_s": 16.6}}, "400 °C": {"log10_of_the_rate_per_s": {"ωB97M-V": -13.7, "PBE0-D3(BJ)": -14.1, "r²SCAN-D4": -14.3, "ωB97M(2)": -14.6, "CCSD(T)": -14.6}, "spread_across_methods_in_powers_of_ten": 0.9, "in_ωB97M-V": {"set_by": "the products' parting", "ΔH_kJ_per_mol": 391, "log10_of_the_prefactor_of_exp(−ΔH/RT)_per_s": 16.6}}}, "species": [{"species": "GaMe2Br", "name": "bromodimethylgallium", "formula": "C2H6BrGa", "spin": "singlet", "starts_relaxed": {"by the learned potential": 16, "by DFT, until clearly higher": 1}, "in_PBE0-D3(BJ)": {"bonds_to_the_centre": [{"ligand": "Me", "count": 2, "distances_Å": {"Ga–C": 1.944}, "bond_order": 0.89, "relaxed_force_constant_N_per_m": 242, "ligand's_intrinsic_charge_e": -0.27}, {"ligand": "Br", "count": 1, "distances_Å": {"Ga–Br": 2.314}, "bond_order": 1.0, "relaxed_force_constant_N_per_m": 174, "ligand's_intrinsic_charge_e": -0.32}], "angles_degrees": {"Br–Ga–C": [114], "C–Ga–C": [133]}, "centre's_charge_e": {"intrinsic": 0.86, "Bader": 1.33}, "dipole_moment_D": 2.93, "highest_filled_level_eV": -7.56, "orbital_gap_eV": 6.58, "zero_point_energy_kJ_per_mol": 190.2, "entropy_at_298_K_J_per_mol_K": 367, "strongest_harmonic_infrared_bands_[cm⁻¹,km/mol]": [[277, 39], [551, 16], [617, 39], [750, 28], [785, 87]], "atoms_Å": "Ga 0.000 0.000 0.000; C 0.694 0.568 -1.724; H 0.454 -0.185 -2.476; H 1.782 0.642 -1.671; H 0.283 1.528 -2.034; C -1.283 0.785 1.231; H -1.686 1.726 0.858; H -2.103 0.083 1.395; H -0.800 0.957 2.194; Br 0.877 -2.012 0.733"}}, {"species": "GaMe2", "name": "dimethylgallium", "formula": "C2H6Ga", "spin": "doublet", "⟨S²⟩_in_ωB97M-V": 0.752, "starts_relaxed": {"by the learned potential": 16, "by DFT, until clearly higher": 1}, "in_PBE0-D3(BJ)": {"bonds_to_the_centre": [{"ligand": "Me", "count": 2, "distances_Å": {"Ga–C": 1.987}, "bond_order": 0.91, "relaxed_force_constant_N_per_m": 194, "ligand's_intrinsic_charge_e": -0.29}], "angles_degrees": {"C–Ga–C": [119]}, "centre's_charge_e": {"intrinsic": 0.59, "Bader": 0.81}, "centre's_intrinsic_spin_population": 0.76, "dipole_moment_D": 0.6, "highest_filled_level_eV": -4.92, "orbital_gap_eV": 3.0, "zero_point_energy_kJ_per_mol": 183.1, "entropy_at_298_K_J_per_mol_K": 323, "strongest_harmonic_infrared_bands_[cm⁻¹,km/mol]": [[501, 15], [542, 47], [774, 46], [3034, 21], [3117, 23]], "atoms_Å": "Ga 0.000 0.000 0.000; C -1.288 1.513 0.033; H -2.284 1.221 0.361; H -0.901 2.288 0.702; H -1.352 1.936 -0.973; C 1.880 0.365 -0.533; H 2.501 -0.528 -0.547; H 2.306 1.087 0.170; H 1.880 0.819 -1.527"}}, {"species": "Br", "name": "bromine atom", "formula": "Br", "smiles": "[Br]", "spin": "doublet", "⟨S²⟩_in_ωB97M-V": 0.752}], "run_times": ["search over shapes, conformers and spins, with the learned potential OrbMol-v2, 2 runs (9 to 10 atoms): 27 to 29 s each on 4 vCPUs (AMD EPYC).", "PBE0-D3(BJ) relaxations and vibrations, in our DFT code, 3 runs (1 to 10 atoms): 7 to 124 s each on 4 vCPUs (AMD EPYC, Intel Xeon).", "single points in four functionals, with PBE0's charges and bond orders, in our DFT code, 3 runs (1 to 10 atoms): 12 to 99 s each on 4 vCPUs (AMD EPYC, Intel Xeon).", "CCSD(T) in a triple-zeta basis, and MP2 in a quadruple-zeta one, in our DFT code (10 atoms): 51 s on 16 vCPUs (AMD EPYC).", "CCSD(T) in a triple-zeta basis, and MP2 in a quadruple-zeta one, in our DFT code (9 atoms): 42 s on 8 vCPUs (AMD EPYC).", "CCSD(T) in a triple-zeta basis, and MP2 in a quadruple-zeta one, in our DFT code (1 atoms): 4 s on 4 vCPUs (AMD EPYC).", "PBE0-D3(BJ) single points of the two unrelaxed fragments, in our DFT code (9 atoms): 10 s on 4 vCPUs (AMD EPYC)."]}